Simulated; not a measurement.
{"formula": "Ag2Au5Zn", "space_group": "I4/mmm", "property": "plasma frequency and Fermi velocity", "method": {"name": "r²SCAN", "program": "The DFT code and BoltzTraP2 26.3.1", "known_error": "In our tests on 28 metals, its plasma frequencies missed the measured ones by 13% in the median and were mostly too high, most of all in the magnets Fe and FeSn, at 1.7 and 2.6 times the measured."}, "notes": ["BoltzTraP2 interpolated the bands from 2436 irreducible k-points. The sums over the Fermi surface are at 300 K, without spin–orbit coupling. The plasma frequency is Drude's, unscreened. All electrons are taken to have one mean free path λ, which isn't calculated. Correlations that make electrons heavier are left out."], "structure": {"cell": {"a": 4.059, "c": 16.525}, "sites": [["Ag", "4e", 0, 0, 0.2482], ["Au", "2a", 0, 0, 0], ["Au", "8g", 0, 0.5, 0.122], ["Zn", "2b", 0, 0, 0.5]], "relaxed_in": "r²SCAN", "starting_structure": "a calculated one from the Alexandria database"}, "values": {"plasma_frequency_eV": 7.69, "rms_fermi_velocity_1e5_m_per_s": 11.6, "resistivity_times_mean_free_path_1e-16_ohm_m2": 10.1, "lowest_plasma_frequency_eV": 7.68, "highest_plasma_frequency_eV": 7.69, "resistivity_times_mean_free_path_along_best_axis_1e-16_ohm_m2": 9.95, "resistivity_times_mean_free_path_along_worst_axis_1e-16_ohm_m2": 10.5}, "ground_state": {"method": "r²SCAN", "program": "dft", "energy_above_hull_meV_per_atom": 11, "magnetic_order": "none"}, "notes_on_the_results": {"notes": ["The plasma frequency is 7.69 eV in the ab plane and 7.68 along c, with a root mean square of 7.69. On their own k-mesh, these sums have 0.29 states per eV and atom at the Fermi level.", "The resistivity times λ is 9.95 × 10⁻¹⁶ Ω m² in the ab plane and 10.5 along c, with a harmonic mean of 10.1."]}, "run_times": {"this_property": ["r²SCAN single point with band energies, 2 runs (8 atoms, 400 k-points): 23 s (bands at 157 k-points) and 28 s (bands at 60 k-points) on 4 vCPUs.", "r²SCAN single point with band energies, 9 runs (8 atoms, 400 k-points): from 11 s (bands at 320 k-points) to 20 s (bands at 918 k-points) on 16 vCPUs, summing to 2.4 min.", "BoltzTraP2, band interpolation and Boltzmann transport, 5 runs (8 atoms): from 12 s (5 bands, 60 irreducible k-points) to 47 s (6 bands, 2,436 irreducible k-points) on 4 vCPUs (Intel Xeon), summing to 1.7 min.", "Together these used 49 vCPU-minutes."]}}